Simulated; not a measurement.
{"formula": "PdS2O7", "space_group": "P2_1/c", "property": "phonon spectrum", "method": {"name": "harmonic phonons by finite displacements in r²SCAN", "program": "The DFT code for the forces and phonopy 4.13 for the dynamical matrices, with our own scripts for the force constants, their interpolation and the sums", "known_error": "In our tests of r²SCAN on magnetic insulators, mostly with a U, the highest optical frequency at Γ, without any longitudinal shift, was typically 1% from the measured one and at worst 35% (17 crystals), and the entropy, which lacks the spins' part, up to 22% too low (4). Those tests had phonopy's usual interpolation, and not this one, which hasn't been tested against measurement. It's least sure for the softest sound waves, which it can make too stiff or too soft, and so for the displacements, above all in layers, chains or molecules."}, "notes": ["The force constants are from frozen waves at 8 distinct wavevectors, on a superlattice that is at least 10 Å across. One further wave was calculated apart, and the interpolation doesn't use it.", "The LO–TO splitting is from Born charges and ε∞ found by perturbation theory with PBEsol+U, on the crystal as relaxed in PBEsol+U, with a U of 3.5 eV on Pd, so the longitudinal modes and the highest frequency are less sure than the rest.", "The optical frequencies at Γ are without the shift of the longitudinal modes.", "The sums over the modes are given whether or not the crystal survives to each temperature, and leave out anharmonicity, thermal expansion and the spins' part.", "An instability between the calculated wavevectors could be missed, as could a weak one to a uniform strain.", "The Debye temperature is that of a Debye spectrum with the same mean frequency, and can lie far from the usual one, which rests on the sound waves.", "Wavevectors q are in the reciprocal axes of the conventional cell.", "The remaining notes are on the crystal's structure and ground state.", "r²SCAN can choose the wrong magnetic order, or give one to a crystal that really has none."], "caution": "The crystal's structure or ground state is in some doubt; see the notes after the results.", "values": {"has_imaginary_modes": false, "highest_frequency_cm-1": 1321, "optical_frequencies_at_gamma_cm-1": [52, 54, 56, 66, 75, 75, 92, 92, 97, 98, 104, 109, 112, 113, 116, 121, 126, 132, 133, 140, 141, 142, 147, 151, 154, 161, 166, 174, 174, 175, 177, 187, 187, 201, 202, 207, 214, 237, 237, 245, 247, 260, 269, 274, 287, 324, 327, 327, 332, 333, 334, 336, 337, 367, 371, 372, 378, 443, 444, 444, 447, 486, 486, 489, 491, 510, 525, 530, 532, 537, 537, 537, 553, 575, 576, 577, 582, 583, 584, 585, 593, 650, 651, 652, 653, 720, 725, 726, 736, 737, 748, 767, 768, 1031, 1031, 1038, 1041, 1090, 1090, 1096, 1099, 1191, 1196, 1198, 1200, 1205, 1210, 1215, 1217, 1227, 1227, 1234, 1239, 1239, 1281, 1284, 1294], "highest_longitudinal_frequency_at_gamma_cm-1": 1321, "frequencies_at_zone_boundary_cm-1": {"q = (0, 1/2, 0)": [26, 26, 36, 36, 59, 59, 69, 69, 82, 82, 90, 90, 98, 98, 108, 108, 119, 119, 129, 129, 138, 138, 138, 138, 141, 141, 151, 151, 165, 165, 171, 171, 184, 184, 190, 190, 204, 204, 209, 209, 240, 240, 243, 243, 270, 270, 280, 280, 325, 325, 330, 330, 333, 333, 336, 336, 370, 370, 374, 374, 444, 444, 446, 446, 486, 486, 490, 490, 529, 529, 533, 533, 537, 537, 551, 551, 576, 576, 582, 582, 586, 586, 589, 589, 651, 651, 653, 653, 726, 726, 732, 732, 752, 752, 782, 782, 1034, 1034, 1041, 1041, 1090, 1090, 1098, 1098, 1193, 1193, 1202, 1202, 1207, 1207, 1219, 1219, 1227, 1227, 1236, 1236, 1280, 1280, 1295, 1295], "q = (0, 1/2, 1/2)": [42, 42, 55, 55, 61, 61, 72, 72, 85, 85, 95, 95, 96, 96, 108, 108, 110, 110, 123, 123, 129, 129, 136, 136, 154, 154, 155, 155, 165, 165, 178, 178, 185, 185, 188, 188, 196, 196, 199, 199, 228, 228, 246, 246, 280, 280, 283, 283, 327, 327, 331, 331, 334, 334, 336, 336, 370, 370, 372, 372, 441, 441, 447, 447, 486, 486, 488, 488, 519, 519, 534, 534, 535, 535, 553, 553, 577, 577, 580, 580, 587, 587, 592, 592, 649, 649, 652, 652, 728, 728, 728, 728, 743, 743, 792, 792, 1034, 1034, 1042, 1042, 1091, 1091, 1096, 1096, 1193, 1193, 1199, 1199, 1208, 1208, 1214, 1214, 1229, 1229, 1236, 1236, 1274, 1274, 1304, 1304], "q = (0, 0, 1/2)": [42, 42, 46, 46, 63, 63, 69, 69, 82, 82, 93, 93, 102, 102, 113, 113, 119, 119, 122, 122, 128, 128, 136, 136, 147, 147, 162, 162, 164, 164, 173, 173, 180, 180, 186, 186, 198, 198, 203, 203, 230, 230, 245, 245, 273, 273, 287, 287, 326, 326, 332, 332, 334, 334, 337, 337, 368, 368, 375, 375, 440, 440, 447, 447, 486, 486, 488, 488, 515, 515, 533, 533, 537, 537, 553, 553, 578, 578, 578, 578, 585, 585, 595, 595, 649, 649, 652, 652, 724, 724, 729, 729, 741, 741, 794, 794, 1032, 1032, 1045, 1045, 1091, 1091, 1096, 1096, 1193, 1193, 1198, 1198, 1208, 1208, 1216, 1216, 1226, 1226, 1240, 1240, 1272, 1272, 1304, 1304], "q = (1/2, 0, 1/2)": [63, 63, 68, 68, 74, 74, 87, 87, 91, 91, 102, 102, 110, 110, 114, 114, 116, 116, 124, 124, 134, 134, 139, 139, 148, 148, 156, 156, 158, 158, 168, 168, 174, 174, 180, 180, 203, 203, 206, 206, 235, 235, 238, 238, 261, 261, 278, 278, 326, 326, 328, 328, 332, 332, 336, 336, 367, 367, 377, 377, 441, 441, 447, 447, 486, 486, 489, 489, 514, 514, 533, 533, 534, 534, 539, 539, 575, 575, 579, 579, 588, 588, 590, 590, 651, 651, 654, 654, 720, 720, 723, 723, 744, 744, 747, 747, 1031, 1031, 1033, 1033, 1091, 1091, 1095, 1095, 1193, 1193, 1202, 1202, 1218, 1218, 1228, 1228, 1233, 1233, 1247, 1247, 1284, 1284, 1301, 1301], "q = (1/2, 0, 0)": [64, 73, 75, 78, 82, 85, 88, 88, 92, 92, 95, 100, 105, 106, 108, 115, 118, 124, 126, 129, 129, 129, 145, 147, 148, 150, 153, 156, 159, 161, 164, 174, 176, 177, 177, 179, 195, 198, 200, 202, 220, 232, 235, 235, 267, 274, 283, 288, 324, 327, 329, 330, 333, 334, 334, 339, 367, 369, 372, 379, 436, 440, 447, 449, 483, 484, 487, 488, 515, 520, 525, 532, 537, 537, 539, 547, 576, 579, 579, 582, 584, 588, 592, 592, 650, 650, 651, 652, 720, 722, 724, 726, 738, 740, 756, 759, 1032, 1033, 1034, 1034, 1090, 1090, 1095, 1095, 1191, 1195, 1195, 1205, 1212, 1213, 1218, 1223, 1234, 1239, 1242, 1255, 1285, 1290, 1297, 1314], "q = (1/2, 1/2, 1/2)": [66, 66, 70, 70, 70, 70, 86, 86, 96, 96, 102, 102, 108, 108, 116, 116, 117, 117, 125, 125, 131, 131, 141, 141, 144, 144, 152, 152, 161, 161, 164, 164, 181, 181, 184, 184, 199, 199, 203, 203, 236, 236, 237, 237, 267, 267, 272, 272, 327, 327, 328, 328, 334, 334, 334, 334, 369, 369, 375, 375, 441, 441, 447, 447, 486, 486, 489, 489, 517, 517, 529, 529, 536, 536, 539, 539, 575, 575, 578, 578, 589, 589, 589, 589, 651, 651, 653, 653, 722, 722, 722, 722, 744, 744, 747, 747, 1032, 1032, 1032, 1032, 1091, 1091, 1095, 1095, 1195, 1195, 1200, 1200, 1219, 1219, 1228, 1228, 1236, 1236, 1243, 1243, 1293, 1293, 1294, 1294], "q = (1/2, 1/2, 0)": [68, 68, 76, 76, 85, 85, 91, 91, 95, 95, 97, 97, 108, 108, 111, 111, 119, 119, 122, 122, 131, 131, 145, 145, 147, 147, 155, 155, 160, 160, 166, 166, 179, 179, 187, 187, 190, 190, 200, 200, 225, 225, 235, 235, 277, 277, 280, 280, 326, 326, 330, 330, 333, 333, 338, 338, 369, 369, 374, 374, 438, 438, 448, 448, 483, 483, 488, 488, 516, 516, 534, 534, 536, 536, 541, 541, 577, 577, 580, 580, 587, 587, 592, 592, 650, 650, 652, 652, 722, 722, 724, 724, 739, 739, 758, 758, 1033, 1033, 1034, 1034, 1090, 1090, 1095, 1095, 1193, 1193, 1200, 1200, 1213, 1213, 1220, 1220, 1236, 1236, 1248, 1248, 1290, 1290, 1305, 1305]}, "dispersion_cm-1": {"(ζ, 0, 0)": {"ζ = 0": [0, 0, 0, 52, 54, 56, 66, 75, 75, 92, 92, 97, 98, 104, 109, 112, 114, 116, "…", 1239, 1270, 1281, 1284, 1321], "ζ = 1/4*": [46, 54, 61, 64, 69, 72, 72, 80, 87, 88, 93, 97, 106, 107, 109, "…", 1247, 1278, 1280, 1286, 1314], "ζ = 1/2": [64, 73, 75, 78, 82, 85, 88, 88, 91, 92, 95, 100, 105, 106, 108, "…", 1255, 1285, 1290, 1297, 1314]}, "(0, ζ, 0)": {"ζ = 0": [0, 0, 0, 52, 54, 56, 66, 75, 75, 92, 92, 97, 98, 104, 109, 112, 113, "…", 1239, 1279, 1281, 1292, 1294], "ζ = 1/4*": [13, 21, 25, 40, 53, 66, 68, 73, 80, 81, 92, 92, 96, 102, 108, "…", 1238, 1279, 1281, 1293, 1295], "ζ = 1/2": [26, 26, 36, 36, 59, 59, 69, 69, 82, 82, 90, 90, 97, 97, 108, 108, 119, 119, 129, 129, 137, 137, 138, 138, 141, 141, 151, 151, 165, 165, "…", 1219, 1219, 1227, 1227, 1236, 1236, 1280, 1280, 1295, 1295]}, "(0, 0, ζ)": {"ζ = 0": [0, 0, 0, 52, 54, 56, 66, 75, 75, 92, 93, 97, 98, 104, 109, 112, 114, 116, "…", 1239, 1263, 1281, 1284, 1309], "ζ = 1/4*": [22, 24, 42, 55, 55, 61, 65, 68, 73, 93, 95, 97, 103, 103, 109, 111, "…", 1241, 1267, 1274, 1295, 1308], "ζ = 1/2": [42, 42, 46, 46, 63, 63, 69, 69, 82, 82, 93, 93, 102, 102, 113, 113, 119, 119, 122, 122, 128, 128, 136, 136, 147, 147, 162, 162, 164, 164, "…", 1216, 1216, 1226, 1226, 1240, 1240, 1272, 1272, 1304, 1304]}}, "density_of_states": {"bin_width_cm-1": 100, "percent_of_modes": [10, 21, 9, 10, 7, 13, 3, 7, 0, 0, 7, 2, 10, 1]}, "mean_frequency_cm-1": 507, "mean_frequency_by_element_cm-1": {"Pd": 147, "S": 663, "O": 513}, "debye_temperature_of_the_mean_frequency_K": 972, "widest_gap_cm-1": 218, "branch_groups": [{"branches": 48, "range_cm-1": [0, 290], "kinetic_energy_percent": {"O": 62, "Pd": 24, "S": 14}}, {"branches": 8, "range_cm-1": [324, 339], "kinetic_energy_percent": {"O": 88, "S": 10}}, {"branches": 4, "range_cm-1": [365, 379], "kinetic_energy_percent": {"O": 86, "S": 11}}, {"branches": 4, "range_cm-1": [436, 449], "kinetic_energy_percent": {"O": 98}}, {"branches": 4, "range_cm-1": [483, 491], "kinetic_energy_percent": {"O": 89, "S": 11}}, {"branches": 8, "range_cm-1": [510, 554], "kinetic_energy_percent": {"O": 66, "S": 34}}, {"branches": 8, "range_cm-1": [574, 595], "kinetic_energy_percent": {"O": 78, "S": 21}}, {"branches": 4, "range_cm-1": [648, 655], "kinetic_energy_percent": {"O": 74, "S": 26}}, {"branches": 8, "range_cm-1": [719, 813], "kinetic_energy_percent": {"O": 73, "S": 27}}, {"branches": 4, "range_cm-1": [1031, 1048], "kinetic_energy_percent": {"O": 96}}, {"branches": 4, "range_cm-1": [1089, 1099], "kinetic_energy_percent": {"O": 83, "S": 17}}, {"branches": 12, "range_cm-1": [1191, 1255], "kinetic_energy_percent": {"O": 56, "S": 44}}, {"branches": 4, "range_cm-1": [1263, 1321], "kinetic_energy_percent": {"O": 56, "S": 44}}], "zero_point_energy_meV_per_atom": 94.2, "vibrational_free_energy_meV_per_atom": {"50 K": 94, "100 K": 92, "200 K": 83, "298 K": 67, "600 K": -11, "1000 K": -165}, "vibrational_entropy_J_per_K_mol_atoms": {"50 K": 1.7, "100 K": 5.4, "200 K": 12.3, "298 K": 18.0, "600 K": 31.1, "1000 K": 42.6}, "isochoric_heat_capacity_J_per_K_mol_atoms": {"50 K": 3.4, "100 K": 7.4, "200 K": 12.7, "298 K": 16.1, "600 K": 21.2, "1000 K": 23.4}, "isochoric_specific_heat_at_298_K_J_per_g_K": 0.568, "mean_on_site_force_constant_N_per_m": {"Pd": 183, "S": 1189, "O": 377}, "rms_displacement_along_one_axis_at_298_K_Å": {"Pd": 0.094, "S": 0.092, "O": 0.121}, "rms_displacement_along_one_axis_at_0_K_Å": {"Pd": 0.039, "S": 0.043, "O": 0.064}, "rms_displacement_by_axis_at_298_K_Å": {"Pd": {"a": 0.092, "b": 0.094, "c": 0.096}, "S": {"a": 0.093, "b": 0.09, "c": 0.094}, "O": {"a": 0.122, "b": 0.121, "c": 0.122}}}, "structure": {"cell": {"a": 5.075, "b": 12.904, "c": 9.429, "beta": 121.2}, "sites": [["Pd", "4e", 0.1268, 0.1505, 0.3309], ["S", "4e", 0.2795, 0.6885, 0.5836], ["S", "4e", 0.3704, 0.0226, 0.6953], ["O", "4e", 0.0061, 0.1818, 0.0747], ["O", "4e", 0.1948, 0.5167, 0.2664], ["O", "4e", 0.22, 0.1091, 0.5829], ["O", "4e", 0.2516, 0.7484, 0.7057], ["O", "4e", 0.3167, 0.5676, 0.6465], ["O", "4e", 0.4461, 0.2112, 0.922], ["O", "4e", 0.4808, 0.5566, 0.1303]], "relaxed_in": "r²SCAN", "starting_structure": "a calculated one from the Materials Project"}, "ground_state": {"method": "r²SCAN", "program": "dft", "energy_above_hull_meV_per_atom": 0, "magnetic_order": "antiferromagnetic"}, "notes_on_the_results": {"notes": ["For the interpolation, each force constant, apart from the dipoles' part, which is summed by Ewald's method, is shared among its pair's periodic images, with weights that fall as the seventh power of their distance, and the shares are then adjusted to meet Born and Huang's conditions of rotational invariance and zero stress. That leaves the modes at the superlattice's own wavevectors as they were calculated.", "Calculated apart, the lowest mode is 28 cm⁻¹ at q = (1/5, 0, −1/5), where the interpolation gives 28.", "The zone's boundary is listed only where a wave doubles the cell. The softest mode there has 41% of its kinetic energy on O, 36% on Pd and 22% on S, and moves the atoms mostly along c.", "The forces are those of its calculated antiferromagnetic order at 0 K.", "The dispersion's lines are in the reciprocal axes of the conventional cell, and run from Γ up to the wave that doubles the primitive cell. A point with * is interpolated, which is least sure for the lowest branches, and can make a real mode imaginary, or an imaginary one real. At ζ = 0 the longitudinal modes have their shift for that direction. Only the lowest and the highest modes are listed, and … stands for the rest.", "The remaining notes are on the crystal's structure and ground state.", "Without a U, the gap in r²SCAN of a compound with moments on an open d shell can be several times too narrow."]}, "run_times": {"this_property": ["r²SCAN single point, 303 runs (spin-polarised): from 48 s (40 atoms, 48 k-points) to 8.8 min (200 atoms, 12 k-points) on 16 vCPUs (AMD EPYC), summing to 11 h.", "PBEsol+U single point, 2 runs (40 atoms, spin-polarised): 22 s (24 k-points) and 57 s (80 k-points) on 16 vCPUs (AMD EPYC).", "PBEsol+U relaxation (40 atoms, 24 k-points, spin-polarised, 9 steps): 60 s on 16 vCPUs (AMD EPYC).", "PBEsol+U single point with band energies, 2 runs (40 atoms, 80 k-points, spin-polarised): 86 s (bands at 36 k-points) and 2.4 min (bands at 56 k-points) on 16 vCPUs (AMD EPYC).", "PBEsol+U DFPT permittivity and Born charges with their ground state (40 atoms, 36 k-points, 144-point k-mesh for the field's response in a reduced basis, spin-polarised): 13 min on 16 vCPUs (AMD EPYC).", "phonopy, phonon spectrum and thermal properties from given force constants (40 atoms): 14 s on 4 vCPUs (AMD EPYC).", "phonopy, phonon spectrum and thermal properties from given force constants (40 atoms): 2.3 min on 1 vCPU (Intel Xeon).", "phonopy, phonon density of states from given force constants (40 atoms): 31 s on 1 vCPU (Intel Xeon).", "phonopy, phonon dispersion from given force constants (40 atoms): 3 s on 1 vCPU (Intel Xeon).", "Together these used 189 vCPU-hours."]}}